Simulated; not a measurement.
{"material": "LaRh2", "space_group": "Fd-3m (227)", "method": "Plane-wave PAW DFT in our DFT code, on a perfect, fully ordered crystal, which may really be disordered, or stable only at another pressure or temperature. The main method, r²SCAN, relaxed it at 0 K within its space group, and searched its primitive cell for a lower electronic or magnetic state. Its Fermi surface is in r²SCAN, PBEsol, LAK (the meta-GGA of Lebeda, Aschebrock and Kümmel), HSE06 and r²SCAN with spin–orbit coupling, all from that structure and any moments, with no further search. Spin–orbit coupling is left out unless it's named. The interpolated bands were cut into sheets at a row of energies, for a thermal mean at 295 K, and Chambers's formula was summed over the electrons' semiclassical orbits on them, without magnetic breakdown. Except in any section on phonons, the scattering isn't calculated. Every state is assumed to have either the same mean free path λ or the same relaxation time, whose size then cancels from the weak-field Hall coefficient.", "definitions": "The Hall tensor R is that of E = (R B) × J, and is negative for electrons. Its mean is a third of its trace. The Hall density is 1/|eR|, from that mean, and counts the carriers only for a single round pocket. ρλ is the resistivity times an equal path, and its mean is that of the mean conductivity. The Hall mobility is the size of the mean R over the mean resistivity, so in an anisotropic metal it mixes directions. It's left out where the anisotropy is extreme, or puts it above the mobility for every choice of axes. The ballistic conductance is per area of the named plane. x lies along a, y in the plane of a and b, and z at right angles to both.", "tests": "Our tests, as shares of a Hall tensor's largest component (or of 0.5e-10 m³/C, if that is more), for assumed scattering: in the main method, finer meshes and sheets moved about 4,000 metals' tensors at 0 K by a median 0.3%, about one in 100 by over 10%, and the worst by 56%. Our own sum over the triangles stands in for the orbits where the usual sheets failed, where ρλ differs over tenfold between directions, or where the tensors at 0 and 295 K lie very far apart. In PBEsol, VASP with BoltzTraP2 repeated 131 cells of up to 8 atoms within a median 2.5% for equal paths and 5% for equal times, though a tenth were over about 20% off, and the worst 73%. The finer settings moved the mean transverse magnetoresistance at 100 T nm by a median 0.3% of itself and up to 20%, where it's over 0.001%. HSE06's k-mesh is twice as coarse as the others', and neither it nor the phonons' meshes were tested.", "lab_check": "Our Hall coefficients missed their lab check, which was fixed beforehand for equal paths. In 15 nonmagnetic compounds at room temperature, two of them silicides and none an aluminide, the main method's differed from the measured ones by a median 59%, with one sign wrong, and 5 of 14 elements' signs were wrong too. For equal times the compounds' differed by 57%, with no sign wrong. With the phonons' own scattering they differed by 39%, with no sign wrong, in the 14 that gave a value. Most of the measurements are of films or were read off figures, and three doubtful ones were left out. Other studies of three of our worst misses, which we looked for only afterwards, differ from those used by up to tenfold and lie nearer to ours, so these figures may overstate our errors up to twofold.", "series": ["The La–Rh system: Hall coefficients", "Crystals in Fd-3m with 4 Rh and 2 X in the primitive cell: Hall coefficients", "Crystals in Fd-3m with 2 La and 4 X in the primitive cell: Hall coefficients"], "doubts": ["Some of these results are doubtful; see the notes after them."], "with_the_phonons'_scattering": "Its phonons weren't calculated, so its stability is unchecked too.", "Hall_coefficient_at_295_K_for_assumed_scattering_1e-10_m3_C": {"r²SCAN": {"equal_mean_free_paths": 2.38, "equal_relaxation_times": 2.4}, "PBEsol": {"equal_mean_free_paths": 2.29, "equal_relaxation_times": 2.31}, "LAK": {"equal_mean_free_paths": 2.54, "equal_relaxation_times": 2.63}, "HSE06": {"equal_mean_free_paths": 2.67, "equal_relaxation_times": 2.08}, "r²SCAN with spin–orbit coupling": {"equal_mean_free_paths": 2.52, "equal_relaxation_times": 2.92}}, "its_mean_for_equal_paths": {"sign": "All 5 methods with a value have it positive, though they share that assumption.", "range_across_methods_1e-10_m3_C": 0.38, "as_percent_of_their_mean_size": 15.0}, "from_that_mean": {"r²SCAN": {"sign": "as of holes", "Hall_density_1e22_per_cm3": 2.63, "Hall_density_per_atom": 0.491, "Hall_mobility_for_each_nm_of_path_cm2_V_s": 1.33}, "PBEsol": {"sign": "as of holes", "Hall_density_1e22_per_cm3": 2.73, "Hall_density_per_atom": 0.509, "Hall_mobility_for_each_nm_of_path_cm2_V_s": 1.26}, "LAK": {"sign": "as of holes", "Hall_density_1e22_per_cm3": 2.46, "Hall_density_per_atom": 0.459, "Hall_mobility_for_each_nm_of_path_cm2_V_s": 1.44}, "HSE06": {"sign": "as of holes", "Hall_density_1e22_per_cm3": 2.34, "Hall_density_per_atom": 0.437, "Hall_mobility_for_each_nm_of_path_cm2_V_s": 1.49}, "r²SCAN with spin–orbit coupling": {"sign": "as of holes", "Hall_density_1e22_per_cm3": 2.47, "Hall_density_per_atom": 0.462, "Hall_mobility_for_each_nm_of_path_cm2_V_s": 1.39}}, "by_band_in_r²SCAN_for_equal_paths": {"about": "The bands near the Fermi level, upwards in energy, but for those with next to no part. Two that a screw axis sticks together on a face of the zone count as one.", "bands": [{"percent_of_the_conductivity": 25.0, "part_of_the_mean_Hall_coefficient_1e-10_m3_C": 3.65}, {"percent_of_the_conductivity": 29.7, "part_of_the_mean_Hall_coefficient_1e-10_m3_C": 1.82}, {"percent_of_the_conductivity": 45.3, "part_of_the_mean_Hall_coefficient_1e-10_m3_C": -3.1}]}, "magnetoresistance": {"about": "The rise of the resistivity in a field, in % and to no finer than 0.001, for equal paths. It depends only on the field times the path. A mean is over fields and currents along x, y and z. These values have no lab check.", "transverse_mean": {"r²SCAN": {"100 T nm": 1.8, "1000 T nm": 52.0}, "PBEsol": {"100 T nm": 1.9, "1000 T nm": 52.0}, "LAK": {"100 T nm": 1.9, "1000 T nm": 52.0}, "HSE06": {"100 T nm": 1.9, "1000 T nm": 53.0}, "r²SCAN with spin–orbit coupling": {"100 T nm": 1.7, "1000 T nm": 51.0}}, "longitudinal_mean": {"r²SCAN": {"100 T nm": 0.57, "1000 T nm": 9.4}, "PBEsol": {"100 T nm": 0.58, "1000 T nm": 9.3}, "LAK": {"100 T nm": 0.6, "1000 T nm": 10.0}, "HSE06": {"100 T nm": 0.57, "1000 T nm": 9.4}, "r²SCAN with spin–orbit coupling": {"100 T nm": 0.51, "1000 T nm": 9.0}}}, "Fermi_surface": {"r²SCAN": {"rho_lambda_1e-16_ohm_m2": 17.9, "mean_speed_1e5_m_s": 4.87, "ballistic_conductance_1e15_S_m2": {"(001)": 0.436, "(110)": 0.411, "(111)": 0.408}}, "PBEsol": {"rho_lambda_1e-16_ohm_m2": 18.1, "mean_speed_1e5_m_s": 4.53, "ballistic_conductance_1e15_S_m2": {"(001)": 0.431, "(110)": 0.406, "(111)": 0.401}}, "LAK": {"rho_lambda_1e-16_ohm_m2": 17.6, "mean_speed_1e5_m_s": 4.97, "ballistic_conductance_1e15_S_m2": {"(001)": 0.443, "(110)": 0.418, "(111)": 0.416}}, "HSE06": {"rho_lambda_1e-16_ohm_m2": 17.9, "mean_speed_1e5_m_s": 6.04, "ballistic_conductance_1e15_S_m2": {"(001)": 0.436, "(110)": 0.408, "(111)": 0.408}}, "r²SCAN with spin–orbit coupling": {"rho_lambda_1e-16_ohm_m2": 18.1, "mean_speed_1e5_m_s": 4.69, "ballistic_conductance_1e15_S_m2": {"(001)": 0.431, "(110)": 0.407, "(111)": 0.403}}}, "at_0_K": {"Hall_coefficient_1e-10_m3_C": {"r²SCAN": {"equal_mean_free_paths": 2.36, "equal_relaxation_times": 2.48}}, "largest_change_of_a_component_with_finer_meshes_and_sheets_in_r²SCAN": {"equal_mean_free_paths": {"1e-10_m3_C": 0.006, "percent_of_the_largest_component": 0.2}, "equal_relaxation_times": {"1e-10_m3_C": 0.012, "percent_of_the_largest_component": 0.5}}}, "second_code": {"method": "VASP 6.6.1's PBEsol bands on the same structure, interpolated by BoltzTraP2 and summed at 295 K by our own code. That interpolation converges slowly where bands cross, so its values on a coarser mesh are given too.", "Hall_coefficient_1e-10_m3_C_from_1469_distinct_k_points": {"equal_mean_free_paths": 2.3, "equal_relaxation_times": 2.25}, "Hall_coefficient_1e-10_m3_C_from_670_distinct_k_points": {"equal_mean_free_paths": 2.31, "equal_relaxation_times": 2.2}, "largest_difference_from_dft's_PBEsol_as_percent_of_its_largest_component": {"equal_mean_free_paths": 0.3, "equal_relaxation_times": 2.7}}, "copper_calculated_likewise": {"Hall_coefficient_at_295_K_1e-10_m3_C": {"with_the_phonons'_scattering": {"r²SCAN": -0.399, "PBEsol": -0.389, "RPBE": -0.477}, "equal_mean_free_paths": {"r²SCAN": -0.357, "PBEsol": -0.358, "LAK": -0.35, "HSE06": -0.375}, "equal_relaxation_times": {"r²SCAN": -0.452, "PBEsol": -0.453, "LAK": -0.444, "HSE06": -0.472}}, "transverse_magnetoresistance_at_100_T_nm_percent": {"r²SCAN": 0.027, "PBEsol": 0.027, "LAK": 0.027, "HSE06": 0.028}}, "structure_in_r²SCAN": {"conventional_cell": {"lengths_A": [7.6524, 7.6524, 7.6524], "angles_deg": [90.0, 90.0, 90.0]}, "primitive_vectors_A": [[0.0, 3.8262, 3.8262], [3.8262, 0.0, 3.8262], [3.8262, 3.8262, 0.0]], "fractional_sites": [["La", 0.75, 0.75, 0.75], ["La", 0.5, 0.5, 0.5], ["Rh", 0.125, 0.125, 0.125], ["Rh", 0.125, 0.125, 0.625], ["Rh", 0.125, 0.625, 0.125], ["Rh", 0.625, 0.125, 0.125]]}, "notes_on_the_results": {"doubts": ["In HSE06 the program warned of a possible lower state, with a gap or unpaired spins, though true metals can get that warning too. None was searched for."]}, "run_times": ["r²SCAN relaxation of the crystal, with a search for lower electronic states, in our DFT code (6 atoms): 29 s on 32 vCPUs (AMD EPYC).", "r²SCAN Fermi sheets at 295 K, with their orbits in a magnetic field, in our DFT code (6 atoms): 218 s on 16 vCPUs (AMD EPYC).", "r²SCAN Fermi sheets at 0 K, with their orbits in a magnetic field, in our DFT code, 2 runs (6 atoms): 12 to 50 s each on 16 vCPUs (AMD EPYC).", "PBEsol Fermi sheets at 295 K, with their orbits in a magnetic field, in our DFT code (6 atoms): 203 s on 16 vCPUs (AMD EPYC).", "LAK Fermi sheets at 295 K, with their orbits in a magnetic field, in our DFT code (6 atoms): 115 s on 16 vCPUs (AMD EPYC).", "HSE06 Fermi sheets at 295 K, with their orbits in a magnetic field, in our DFT code (6 atoms): 343 s on 16 vCPUs (Intel Xeon).", "r²SCAN with spin–orbit coupling Fermi sheets at 295 K, with their orbits in a magnetic field, in our DFT code (6 atoms): 86 s on 16 vCPUs (AMD EPYC)."]}